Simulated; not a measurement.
{"formula": "C14H32B2MnO18", "space_group": "P-1", "property": "magnetocrystalline anisotropy and orbital moments", "method": {"name": "r²SCAN with spin–orbit coupling, in the projected form, by second variation", "program": "dft", "known_error": "On insulators with first-row d³ or high-spin d⁵ ions in our tests, it missed the measured anisotropy by up to 0.35 meV per magnetic atom. On eight of those in the DFT code, second variation missed by up to 0.13 meV, which was half of that crystal's measured value, and gave the wrong sign for one with a tiny anisotropy. r²SCAN has no unique form for spins that can tilt. On 60 random magnets with small cells, in the DFT code but with older PAW data and coarser k-meshes, the spin–orbit part in its multicollinear form, which we trust less, differed from the projected form's by a median of 21%, and had the other sign for 6. In the projected form, second variation came within 10% of self-consistent runs for 56 of the 58 of those that had both."}, "notes": ["These values belong to the calculated collinear order, which may well not be the real one, and another order would have others.", "The anisotropy is for 0 K, and includes the dipolar energy.", "The remaining notes are on the crystal's structure and ground state.", "Without a U, the gap in r²SCAN+rVV10 of a compound with moments on an open d shell can be several times too narrow.", "r²SCAN+rVV10 can choose the wrong magnetic order, or give one to a crystal that really has none."], "caution": "Some of these results are doubtful; see the notes after them.", "values": {"anisotropy_constant_MJ_per_m3": 0.0019, "anisotropy_energy_meV_per_magnetic_atom": 0.0067, "easy_axis": "[1 −0.51 0.29]", "hard_axis": "[0.13 0.56 1]", "direction_is_clear_of_the_known_error": false, "spin_magnetisation_T": 0.1}, "structure": {"cell": {"a": 6.556, "b": 9.564, "c": 9.76, "alpha": 98.44, "beta": 92.1, "gamma": 107.3}, "sites": [["Mn", "1a", 0, 0, 0], ["H", "2i", 0.007, 0.8933, 0.3698], ["H", "2i", 0.0736, 0.2867, 0.9565], ["H", "2i", 0.1745, 0.7849, 0.0578], ["H", "2i", 0.1803, 0.2247, 0.2488], ["H", "2i", 0.184, 0.0641, 0.2718], ["H", "2i", 0.1895, 0.3273, 0.5178], ["H", "2i", 0.2114, 0.839, 0.3604], ["H", "2i", 0.2065, 0.3307, 0.7714], ["H", "2i", 0.2354, 0.4395, 0.1857], ["H", "2i", 0.239, 0.0234, 0.5495], ["H", "2i", 0.2842, 0.0464, 0.8084], ["H", "2i", 0.3422, 0.6831, 0.2186], ["H", "2i", 0.3951, 0.1711, 0.6355], ["H", "2i", 0.3636, 0.8027, 0.5875], ["H", "2i", 0.3743, 0.8058, 0.8394], ["H", "2i", 0.4202, 0.1378, 0.943], ["B", "2i", 0.2762, 0.56, 0.3722], ["C", "2i", 0.23, 0.4324, 0.5884], ["C", "2i", 0.2381, 0.4336, 0.7305], ["C", "2i", 0.2764, 0.5645, 0.5332], ["C", "2i", 0.2915, 0.5682, 0.8224], ["C", "2i", 0.3033, 0.5689, 0.975], ["C", "2i", 0.3278, 0.6982, 0.6266], ["C", "2i", 0.3348, 0.7008, 0.7694], ["O", "2i", 0.041, 0.8093, 0.0701], ["O", "2i", 0.1497, 0.1215, 0.2045], ["O", "2i", 0.1636, 0.9258, 0.388], ["O", "2i", 0.2235, 0.4277, 0.2852], ["O", "2i", 0.2475, 0.4475, 0.0202], ["O", "2i", 0.2623, 0.0917, 0.639], ["O", "2i", 0.3067, 0.045, 0.9081], ["O", "2i", 0.3346, 0.6933, 0.3222], ["O", "2i", 0.3682, 0.6934, 0.0564]], "relaxed_in": "r²SCAN+rVV10", "starting_structure": "a measured one from the Crystallography Open Database"}, "ground_state": {"method": "r²SCAN+rVV10", "program": "dft", "energy_above_hull_meV_per_atom": 99, "magnetic_order": "ferromagnetic", "kind_of_order_is_decided_in_this_method": false}, "notes_on_the_results": {"notes": ["Spin–orbit coupling is added to the collinear state by second variation. In r²SCAN the spin moments within atomic spheres are Mn 4.24 μB. Without spin–orbit coupling, and on a rough k-mesh, the gap is about 1.7 eV.", "The easiest direction comes out as [1 −0.51 0.29]. Spins along [1 0.66 −0.19] cost 0.0067 meV per magnetic atom more, and along [0.13 0.56 1], the hardest, 0.0176. The barrier between the first two is K = 0.0019 MJ/m³. K is less than semilocal functionals usually miss by in an insulator, so which direction is easier isn't settled.", "In meV per magnetic atom, the energy along [1 0.66 −0.19] less that along [1 −0.51 0.29] is made of +0.0026 from spin–orbit coupling in second variation and +0.0041 from the dipolar fields between the atoms (without a sample's shape). Half the change in each element's spin–orbit energy is Mn +0.0034, H +0.0000, B +0.0000, C +0.0000, O −0.0007. That splits what two elements cause together equally between them, and would add up to the first part if second order were exact.", "Orbital moments projected on orthogonalised (Löwdin) atomic orbitals are all under 0.002 μB.", "The anisotropy field 2|K|/M would be 0.046 T and the hardness 0.48, but no field, magnetic hardness or energy product is given as a value, since K's sign isn't settled.", "The dipolar part is summed over the spin density of the run without spin–orbit coupling. It leaves out each atom's field on itself, taking an atom to be all the points that lie nearest to it. With touching spheres as the atoms, it would be +0.0027 meV per magnetic atom, in place of +0.0041.", "In its projected form, r²SCAN sees the spin density only along the direction that is being tested, so a tilt of the spins away from that direction has no exchange field.", "The finest k-mesh has 128 points, with a smearing of 0.05 eV. The directions are compared by their free energies at that smearing. The PAW data and the cutoff, of 594 eV, are the defaults of the DFT code.", "The remaining notes are on the crystal's structure and ground state.", "Its volume ends 6% smaller than in the measured structure from which it began. The calculation leaves out thermal and zero-point expansion.", "The magnetic order is undecided, since the lowest states are too close to rank with confidence."]}, "run_times": {"this_property": ["r²SCAN single point (67 atoms, 16 k-points, spin-polarised): 46 s on 8 vCPUs (Intel Xeon).", "NumPy and SciPy, dipolar sum over the spin density: 1.8 min on 8 vCPUs (Intel Xeon).", "r²SCAN single point with force-theorem magnetic anisotropy, continued from the converged state, 2 runs (67 atoms, 16 k-points, spin-polarised): 2.0 min and 6.5 min (128-point k-mesh for the non-self-consistent bands) on 8 vCPUs (Intel Xeon).", "Together these used 89 vCPU-minutes."]}}